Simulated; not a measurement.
{"formula": "SrCdP2O7", "space_group": "P2_1/c", "property": "electric field gradients and quadrupole couplings", "method": {"name": "r²SCAN", "program": "dft", "known_error": "In our tests on 74 crystals, 83 quadrupole couplings of various elements lay typically 10% from the measured ones, and within 25% four times in five, though small ones can be far off."}, "notes": ["The gradients are for atoms at rest. Vzz is the tensor's principal value of largest size. A coupling is the size of eQVzz/h, for the isotope's tabulated quadrupole moment Q (Stone, IAEA, INDC(NDS)-0833, 2021). A site's number counts its element's sites in the structure's order.", "The remaining notes are on the crystal's structure and ground state.", "The gap in r²SCAN is typically 20 to 30% too narrow, by our tests."], "caution": "Some of these results are doubtful; see the notes after them.", "values": {"sites": {"Sr": {"Vzz_1e21_V_per_m2": -1.46, "asymmetry": 0.87, "isotope": "87Sr", "quadrupole_coupling_size_MHz": 10.8, "highest_NQR_line_MHz": 1.68}, "Cd": {"Vzz_1e21_V_per_m2": 12.4, "asymmetry": 0.3}, "P1": {"Vzz_1e21_V_per_m2": 4.83, "asymmetry": 0.32}, "P2": {"Vzz_1e21_V_per_m2": 5.34, "asymmetry": 0.24}, "O1": {"Vzz_1e21_V_per_m2": 8.01, "asymmetry": 0.37, "Vzz_axis": "towards a neighbouring P", "isotope": "17O", "quadrupole_coupling_size_MHz": 4.96, "highest_NQR_line_MHz": 1.45}, "O2": {"Vzz_1e21_V_per_m2": 8.05, "asymmetry": 0.54, "Vzz_axis": "towards a neighbouring P", "isotope": "17O", "quadrupole_coupling_size_MHz": 4.98, "highest_NQR_line_MHz": 1.42}, "O3": {"Vzz_1e21_V_per_m2": 7.75, "asymmetry": 0.07, "Vzz_axis": "towards a neighbouring P", "isotope": "17O", "quadrupole_coupling_size_MHz": 4.8, "highest_NQR_line_MHz": 1.44}, "O4": {"Vzz_1e21_V_per_m2": 7.7, "asymmetry": 0.29, "Vzz_axis": "towards a neighbouring P", "isotope": "17O", "quadrupole_coupling_size_MHz": 4.77, "highest_NQR_line_MHz": 1.41}, "O5": {"Vzz_1e21_V_per_m2": 12.9, "asymmetry": 0.52, "Vzz_axis": "at 25° to its shortest bond (to P)", "isotope": "17O", "quadrupole_coupling_size_MHz": 7.97, "highest_NQR_line_MHz": 2.28}, "O6": {"Vzz_1e21_V_per_m2": 8.67, "asymmetry": 0.49, "Vzz_axis": "towards a neighbouring P", "isotope": "17O", "quadrupole_coupling_size_MHz": 5.37, "highest_NQR_line_MHz": 1.54}, "O7": {"Vzz_1e21_V_per_m2": 9.13, "asymmetry": 0.32, "Vzz_axis": "towards a neighbouring P", "isotope": "17O", "quadrupole_coupling_size_MHz": 5.65, "highest_NQR_line_MHz": 1.66}}}, "structure": {"cell": {"a": 5.447, "b": 8.568, "c": 14.009, "beta": 112.87}, "sites": [["Sr", "4e", 0.0115, 0.1723, 0.2293], ["Cd", "4e", 0.2824, 0.6419, 0.5953], ["P", "4e", 0.3236, 0.2149, 0.0251], ["P", "4e", 0.4317, 0.0314, 0.6727], ["O", "4e", 0.1307, 0.208, 0.9126], ["O", "4e", 0.219, 0.1172, 0.0932], ["O", "4e", 0.2281, 0.0564, 0.7205], ["O", "4e", 0.3028, 0.6111, 0.7652], ["O", "4e", 0.3162, 0.1065, 0.5582], ["O", "4e", 0.3899, 0.672, 0.4567], ["O", "4e", 0.4848, 0.6382, 0.1572]], "relaxed_in": "r²SCAN", "starting_structure": "a calculated one from the Materials Project"}, "ground_state": {"method": "r²SCAN", "program": "dft", "energy_above_hull_meV_per_atom": 0, "magnetic_order": "none"}, "notes_on_the_results": {"notes": ["By Löwdin's projections, O5's p orbital along the axis of Vzz holds 1.48 electrons, and the two across it 1.80 each on average; O6's p orbital along the axis of Vzz holds 1.57 electrons, and the two across it 1.78 each on average; O7's p orbital along the axis of Vzz holds 1.58 electrons, and the two across it 1.79 each on average. These counts move charge from anions to cations, so they compare only between sites with like neighbours, and to about 0.03 electron. In our tests such counts followed large changes of a gradient, but not always those of about 10%.", "Where the asymmetry is near 1, Vzz's sign and axis say little."]}, "run_times": {"this_property": ["r²SCAN single point with electric field gradients (44 atoms, 60 k-points): 18 s on 16 vCPUs (AMD EPYC).", "r²SCAN single point (44 atoms, 60 k-points): 30 s on 16 vCPUs (AMD EPYC).", "Together these used 13 vCPU-minutes."]}}